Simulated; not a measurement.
{"formula": "AgMgInSe3", "space_group": "Cm", "property": "surface energy and band edges", "of": {"face": "(0 0 1)", "terminations": ["half a plane of Ag, with Se at 1.39 Å beneath it as cut", "half a plane of Ag, with Se at 0.44 Å beneath it as cut"]}, "method": {"name": "r²SCAN+rVV10 on a slab", "program": "dft"}, "notes": ["The cut leaves half of one plane on each side, and a face that ends in a whole plane can have very different values.", "The cut breaks 6.7 Ag–Se (2.63 to 2.67 Å) and 3.4 Mg–Se (2.60 Å) bonds per nm², for the two new faces together.", "The slab's two sides differ, so its energy and stress are their means, and any pair of numbers is in the order of the terminations.", "The slab is bare and stoichiometric. A learned potential (PET-OMat) chose its cut.", "The remaining notes are on the crystal's structure and ground state.", "r²SCAN+rVV10 puts Cu's and Ag's filled d levels too high, so such a compound's gap is typically 0.6 to 1.1 eV too narrow, and can close."], "caution": "Some of these results are doubtful; see the notes after them.", "structure": {"cell": {"a": 14.105, "b": 4.231, "c": 6.042, "beta": 115.62}, "sites": [["Ag", "2a", 0, 0, 0], ["Mg", "2a", 0.3367, 0, 0.3397], ["In", "2a", 0.6652, 0, 0.652], ["Se", "2a", 0.1716, 0, 0.9194], ["Se", "2a", 0.4973, 0, 0.2547], ["Se", "2a", 0.8312, 0, 0.5721]], "relaxed_in": "r²SCAN+rVV10", "starting_structure": "a calculated one, made by putting other elements into a structure from the Materials Project or the Crystallography Open Database and relaxing it with the learned potential PET-OMat", "slab": {"atoms": 48, "thickness_A": 21.8, "surface_cell": {"a": 7.36, "b": 8.46, "gamma": 106.7}}}, "values": {"mean_surface_energy_J_per_m2": null, "ionisation_energy_eV": null, "electron_affinity_eV": null}, "ground_state": {"method": "r²SCAN+rVV10", "program": "dft", "energy_above_hull_meV_per_atom": 26, "magnetic_order": "none"}, "notes_on_the_results": {"notes": ["As cut, the slab seems to have an electric field inside, from a polar cut or from charge that passes between its sides, and it wasn't relaxed. Another termination of this face needn't have one. Such a field tilts a slab's levels, and makes its energy depend on its thickness. So its figures are unreliable, and none is given as a value."], "on_the_method": {"known_error": "None applies, since it gives no value."}}, "run_times": {"this_property": ["The learned potential PET-OMat, first guess at the structure, which DFT may not use (6 atoms): 8 s on 4 vCPUs (Intel Xeon).", "The learned potential PET-OMat, screening and relaxations of candidate slabs, 5 runs (at most 128 atoms): from 30 s (1 face) to 3.2 min (15 faces) on 16 vCPUs, summing to 6.1 min.", "r²SCAN+rVV10 relaxation in a fixed cell, 2 runs (8 k-points, cell with vacuum, 6 steps): 45 s (30 atoms) and 99 s (48 atoms) on 16 vCPUs (AMD EPYC).", "r²SCAN+rVV10 single point, 28 runs: from 13 s (6 atoms, 240 k-points) to 6.6 min (72 atoms, 45 k-points, cell with vacuum) on 16 vCPUs (AMD EPYC), summing to 42 min.", "r²SCAN+rVV10 single point, 4 runs (6 atoms): from 21 s to 25 s (both of those: 196 k-points) on 4 vCPUs (AMD EPYC), summing to 93 s.", "r²SCAN+rVV10 single point with band energies (48 atoms, 15 k-points, bands at 17 k-points, cell with vacuum): 3.0 min on 16 vCPUs (AMD EPYC).", "r²SCAN+rVV10 single point with band energies (6 atoms, 135 k-points, bands at 1 k-point): 16 s on 4 vCPUs (AMD EPYC).", "HSE06 single point with band energies (6 atoms, 135 k-points, bands at 1 k-point): 39 s on 16 vCPUs (AMD EPYC).", "HSE06 single point (30 atoms, 6 k-points, cell with vacuum): 14 min on 16 vCPUs (AMD EPYC).", "Together these used 18 vCPU-hours.", "These runs were for 8 cuts of its faces together."]}}